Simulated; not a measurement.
{"material": "monolayer MoTe₂ on Ni(100)", "family": "contacts to monolayer semiconductors", "design": {"channel": "MoTe2", "contact": "Ni", "face": "(100)"}, "system": "monolayer MoTe₂ on Ni(100)", "channel": "MoTe₂", "contact": "Ni", "contact_structure": "fcc", "contact_face": "(100)", "method": "One unstrained sheet on a slab of the contact, relaxed in r²SCAN+rVV10 by our DFT code, with 0.1 eV of Gaussian smearing, from a structure that the learned potential PET-MAD had chosen and relaxed. The free sheet's HSE06 band edges, with spin–orbit shifts from r²SCAN in VASP, are placed by the electrostatic potential at the sheet's innermost atoms. The values are the cells' weighted mean.", "check_against_measurements": {"summary": "Against published spectra of 18 monolayers on clean conductors (such as those of Bruix et al.), hole barriers were 0.20 eV off (root mean square, and 0.64 at worst), and the change from one channel to another 0.13 eV off, while three monolayer transistors' electron barriers (Xing et al. and Liu et al.) were 0.16 to 0.63 eV under the calculated ones. The change from one contact to another is much less sure: in those spectra it was 0.23 eV off, no better than predicting no change (0.20), and in devices, mostly of thicker flakes that were calculated as one sheet, it was 0.34 eV off against 0.42, a gain that rests on one laboratory's series, with only 5 of 14 large calculated changes measured at half their size or more. One more measured contact gave no result, as its relaxation didn't settle. A later comparison, with one spectrum each of MoSSe, WSSe, PtTe₂, phosphorene, arsenene and PbI₂ (such as that of Sakano et al.), was worse: their hole barriers were 0.38 eV off (0.73 for phosphorene), and a change of channel 0.41 eV, against 0.73 for predicting none. Beyond those, only the dichalcogenides of Mo and W, PtSe₂, InSe and GaSe were compared. The other properties, the metallic compounds and most of the other contacts weren't.", "properties": {"electron barrier": {"bar": "missed, with an error of 0.23 eV in a change of contact in spectra, against 0.20 for predicting no change, though it met the bar in devices and, over all the spectra, for a change of channel", "least_change_taken_as_resolved": "0.45 eV"}, "hole barrier": {"bar": "missed, with an error of 0.23 eV in a change of contact in spectra, against 0.20 for predicting no change, though it met the bar in devices and, over all the spectra, for a change of channel", "least_change_taken_as_resolved": "0.45 eV"}}, "failed": {"a barrier's change between two contacts, against spectra": "an error in a change of 0.23 eV, against a bar of 0.40 and 0.20 for predicting no change, though it beat that against devices"}}, "limits": "This is an ideal, clean and static contact to an undoped sheet, unlike a metal that is evaporated straight onto one. The free sheet's edges are moved rigidly, which leaves out the contact's screening of the gap and the mixing of their states. Barriers read from transistors can be far lower. Only pure Fe, Co and Ni have spin, and no charge density wave is looked for, though a contact's free top layer can relax into one. The sheet can shift one thin slab's work function by up to about 0.3 eV.", "caution": "Some of these results are doubtful; see the notes after them.", "definitions": "The electron barrier is the sheet's conduction edge less the Fermi level, and the hole barrier the Fermi level less its valence edge. The spacing is between the two facing planes of atoms. The work of separation parts the two without letting either relax.", "free_sheet": {"structure": "2H", "lattice_A": [3.539, 3.539], "ionisation_energy_eV": 5.079, "electron_affinity_eV": 3.703}, "values": {"electron_barrier_eV": 0.688, "hole_barrier_eV": 0.688, "work_function_of_slab_underside_eV": 5.054, "vacuum_level_change_on_adding_sheet_eV": -0.74, "rigid_work_of_separation_J_per_m2": 1.552, "spacing_between_outer_planes_A": 2.288}, "cells": [{"contact_thickness": "5 planes", "contact_strains": [0.021, -0.0176], "area_A2": 54.23, "weight": 0.5, "values": {"electron_barrier_eV": 0.676, "hole_barrier_eV": 0.7, "work_function_of_slab_underside_eV": 5.054, "vacuum_level_change_on_adding_sheet_eV": -0.756, "rigid_work_of_separation_J_per_m2": 1.544, "spacing_between_outer_planes_A": 2.284}, "largest_force_eV_per_A": 0.008, "structure_from_learned_potential": {"cell_A": [[3.539, 0.0, 0.0], [-1.769, 15.323, 0.0], [0.0, 0.0, 26.694]], "symbols": ["Mo", "Te", "Te", "Mo", "Te", "Te", "Mo", "Te", "Te", "Mo", "Te", "Te", "Mo", "Te", "Te", "Ni", "Ni", "Ni", "Ni", "Ni", "Ni", "Ni", "Ni", "Ni", "Ni", "Ni", "Ni", "Ni", "Ni", "Ni", "Ni", "Ni", "Ni", "Ni", "Ni", "Ni", "Ni", "Ni", "Ni", "Ni", "Ni", "Ni", "Ni", "Ni", "Ni", "Ni", "Ni", "Ni", "Ni", "Ni", "Ni", "Ni", "Ni", "Ni", "Ni", "Ni", "Ni", "Ni", "Ni", "Ni"], "positions_A": [[2.696, 15.045, 17.907], [2.697, 17.088, 19.694], [2.682, 17.096, 16.09], [4.461, 18.116, 17.909], [4.48, 20.164, 19.678], [4.514, 20.137, 16.046], [2.715, 21.168, 17.88], [2.683, 23.219, 19.657], [2.649, 23.208, 16.051], [4.445, 24.242, 17.872], [4.475, 26.283, 19.659], [4.493, 26.298, 16.056], [2.706, 27.32, 17.88], [2.695, 29.342, 19.688], [2.689, 29.376, 16.063], [1.77, 1.7, 13.802], [-0.003, -0.004, 13.858], [1.768, 5.113, 13.794], [-0.001, 3.404, 13.864], [1.773, 8.517, 13.8], [0.008, 6.805, 13.841], [1.781, 11.915, 13.83], [0.005, 10.204, 13.812], [0.003, 13.61, 13.804], [-0.015, 1.701, 12.129], [1.764, 0.001, 12.114], [0.014, 5.107, 12.121], [1.768, 3.402, 12.113], [-0.01, 8.513, 12.112], [1.778, 6.808, 12.11], [0.013, 11.919, 12.111], [1.762, 10.214, 12.112], [1.784, 13.618, 12.122], [1.769, 1.703, 10.39], [3.539, 0.0, 10.39], [1.769, 5.108, 10.39], [0.0, 3.405, 10.39], [1.769, 8.513, 10.39], [0.0, 6.81, 10.39], [1.769, 11.918, 10.39], [0.0, 10.216, 10.39], [0.0, 13.621, 10.39], [0.0, 1.703, 8.665], [0.0, 15.323, 8.665], [0.0, 5.108, 8.665], [1.769, 3.405, 8.665], [0.0, 8.513, 8.665], [1.769, 6.81, 8.665], [0.0, 11.918, 8.665], [1.769, 10.216, 8.665], [1.769, 13.621, 8.665], [1.769, 1.703, 7.0], [0.0, 0.0, 7.0], [1.769, 5.108, 7.0], [0.0, 3.405, 7.0], [1.769, 8.513, 7.0], [0.0, 6.81, 7.0], [1.769, 11.918, 7.0], [0.0, 10.216, 7.0], [0.0, 13.621, 7.0]]}, "structure_after_dft": {"cell_A": [[3.539, 0.0, 0.0], [-1.769, 15.323, 0.0], [0.0, 0.0, 26.694]], "symbols": ["Mo", "Te", "Te", "Mo", "Te", "Te", "Mo", "Te", "Te", "Mo", "Te", "Te", "Mo", "Te", "Te", "Ni", "Ni", "Ni", "Ni", "Ni", "Ni", "Ni", "Ni", "Ni", "Ni", "Ni", "Ni", "Ni", "Ni", "Ni", "Ni", "Ni", "Ni", "Ni", "Ni", "Ni", "Ni", "Ni", "Ni", "Ni", "Ni", "Ni", "Ni", "Ni", "Ni", "Ni", "Ni", "Ni", "Ni", "Ni", "Ni", "Ni", "Ni", "Ni", "Ni", "Ni", "Ni", "Ni", "Ni", "Ni"], "positions_A": [[2.689, 15.045, 17.93], [2.698, 17.086, 19.724], [2.704, 17.091, 16.132], [4.467, 18.112, 17.935], [4.461, 20.158, 19.718], [4.469, 20.142, 16.108], [2.692, 21.167, 17.92], [2.684, 23.218, 19.704], [2.667, 23.206, 16.106], [4.452, 24.237, 17.912], [4.463, 26.282, 19.701], [4.478, 26.284, 16.104], [2.694, 27.309, 17.913], [2.688, 29.342, 19.716], [2.675, 29.361, 16.108], [1.764, 1.699, 13.816], [-0.014, -0.004, 13.844], [1.776, 5.109, 13.816], [0.007, 3.412, 13.849], [1.761, 8.512, 13.819], [-0.002, 6.822, 13.838], [1.783, 11.911, 13.834], [0.003, 10.219, 13.821], [-0.0, 13.619, 13.816], [-0.027, 1.702, 12.131], [1.755, 0.003, 12.118], [0.027, 5.108, 12.127], [1.77, 3.405, 12.121], [-0.023, 8.515, 12.12], [1.78, 6.808, 12.122], [0.021, 11.922, 12.117], [1.754, 10.214, 12.123], [1.791, 13.618, 12.128], [1.769, 1.703, 10.388], [3.539, 0.0, 10.388], [1.769, 5.108, 10.388], [0.0, 3.405, 10.388], [1.769, 8.513, 10.388], [0.0, 6.81, 10.388], [1.769, 11.918, 10.388], [0.0, 10.216, 10.388], [0.0, 13.621, 10.388], [0.0, 1.703, 8.635], [0.0, 15.323, 8.635], [0.0, 5.108, 8.635], [1.769, 3.405, 8.635], [0.0, 8.513, 8.635], [1.769, 6.81, 8.635], [0.0, 11.918, 8.635], [1.769, 10.216, 8.635], [1.769, 13.621, 8.635], [1.769, 1.703, 6.965], [0.0, 0.0, 6.965], [1.769, 5.108, 6.965], [0.0, 3.405, 6.965], [1.769, 8.513, 6.965], [0.0, 6.81, 6.965], [1.769, 11.918, 6.965], [0.0, 10.216, 6.965], [0.0, 13.621, 6.965]]}}, {"contact_thickness": "6 planes", "contact_strains": [0.021, -0.0176], "area_A2": 54.23, "weight": 0.5, "values": {"electron_barrier_eV": 0.7, "hole_barrier_eV": 0.676, "work_function_of_slab_underside_eV": 5.054, "vacuum_level_change_on_adding_sheet_eV": -0.724, "rigid_work_of_separation_J_per_m2": 1.561, "spacing_between_outer_planes_A": 2.293}, "largest_force_eV_per_A": 0.007, "structure_from_learned_potential": {"cell_A": [[3.539, 0.0, 0.0], [-1.769, 15.323, 0.0], [0.0, 0.0, 28.422]], "symbols": ["Mo", "Te", "Te", "Mo", "Te", "Te", "Mo", "Te", "Te", "Mo", "Te", "Te", "Mo", "Te", "Te", "Ni", "Ni", "Ni", "Ni", "Ni", "Ni", "Ni", "Ni", "Ni", "Ni", "Ni", "Ni", "Ni", "Ni", "Ni", "Ni", "Ni", "Ni", "Ni", "Ni", "Ni", "Ni", "Ni", "Ni", "Ni", "Ni", "Ni", "Ni", "Ni", "Ni", "Ni", "Ni", "Ni", "Ni", "Ni", "Ni", "Ni", "Ni", "Ni", "Ni", "Ni", "Ni", "Ni", "Ni", "Ni", "Ni", "Ni", "Ni", "Ni", "Ni", "Ni", "Ni", "Ni", "Ni"], "positions_A": [[2.691, 8.268, 19.632], [2.692, 10.309, 21.422], [2.679, 10.32, 17.816], [4.457, 11.337, 19.637], [4.475, 13.384, 21.406], [4.508, 13.358, 17.775], [2.71, 14.388, 19.61], [2.68, 16.44, 21.385], [2.646, 16.427, 17.779], [4.442, 17.463, 19.6], [4.473, 19.504, 21.386], [4.492, 19.516, 17.781], [2.704, 20.539, 19.605], [2.69, 22.563, 21.413], [2.683, 22.597, 17.791], [1.774, 1.706, 15.524], [0.009, -0.005, 15.569], [1.783, 5.105, 15.552], [0.006, 3.393, 15.538], [1.766, 8.507, 15.582], [0.004, 6.798, 15.53], [1.769, 11.918, 15.59], [0.0, 10.211, 15.528], [-0.0, 13.625, 15.517], [-0.01, 1.702, 13.839], [1.777, -0.002, 13.836], [0.013, 5.108, 13.837], [1.763, 3.403, 13.837], [-0.006, 8.513, 13.84], [1.783, 6.808, 13.847], [-0.002, 11.914, 13.839], [1.754, 10.214, 13.855], [1.784, 13.62, 13.848], [1.769, 1.703, 12.116], [3.539, 0.0, 12.116], [1.769, 5.108, 12.116], [0.0, 3.405, 12.116], [1.769, 8.513, 12.116], [0.0, 6.81, 12.116], [1.769, 11.918, 12.116], [0.0, 10.216, 12.116], [0.0, 13.621, 12.116], [0.0, 1.703, 10.391], [0.0, 15.323, 10.391], [0.0, 5.108, 10.391], [1.769, 3.405, 10.391], [0.0, 8.513, 10.391], [1.769, 6.81, 10.391], [0.0, 11.918, 10.391], [1.769, 10.216, 10.391], [1.769, 13.621, 10.391], [1.769, 1.703, 8.666], [0.0, 0.0, 8.666], [1.769, 5.108, 8.666], [0.0, 3.405, 8.666], [1.769, 8.513, 8.666], [0.0, 6.81, 8.666], [1.769, 11.918, 8.666], [0.0, 10.216, 8.666], [0.0, 13.621, 8.666], [0.0, 1.703, 7.0], [1.769, 0.0, 7.0], [0.0, 5.108, 7.0], [1.769, 3.405, 7.0], [0.0, 8.513, 7.0], [1.769, 6.81, 7.0], [0.0, 11.918, 7.0], [1.769, 10.216, 7.0], [1.769, 13.621, 7.0]]}, "structure_after_dft": {"cell_A": [[3.539, 0.0, 0.0], [-1.769, 15.323, 0.0], [0.0, 0.0, 28.422]], "symbols": ["Mo", "Te", "Te", "Mo", "Te", "Te", "Mo", "Te", "Te", "Mo", "Te", "Te", "Mo", "Te", "Te", "Ni", "Ni", "Ni", "Ni", "Ni", "Ni", "Ni", "Ni", "Ni", "Ni", "Ni", "Ni", "Ni", "Ni", "Ni", "Ni", "Ni", "Ni", "Ni", "Ni", "Ni", "Ni", "Ni", "Ni", "Ni", "Ni", "Ni", "Ni", "Ni", "Ni", "Ni", "Ni", "Ni", "Ni", "Ni", "Ni", "Ni", "Ni", "Ni", "Ni", "Ni", "Ni", "Ni", "Ni", "Ni", "Ni", "Ni", "Ni", "Ni", "Ni", "Ni", "Ni", "Ni", "Ni"], "positions_A": [[2.684, 8.266, 19.663], [2.696, 10.306, 21.459], [2.704, 10.315, 17.866], [4.465, 11.333, 19.67], [4.455, 13.378, 21.456], [4.461, 13.365, 17.845], [2.685, 14.388, 19.657], [2.681, 16.439, 21.44], [2.665, 16.427, 17.841], [4.449, 17.457, 19.647], [4.46, 19.503, 21.434], [4.477, 19.504, 17.836], [2.692, 20.528, 19.646], [2.683, 22.562, 21.449], [2.669, 22.583, 17.842], [1.76, 1.703, 15.544], [-0.0, 0.01, 15.564], [1.784, 5.103, 15.556], [0.001, 3.409, 15.547], [1.755, 8.508, 15.568], [0.002, 6.808, 15.542], [1.777, 11.924, 15.573], [-0.007, 10.212, 15.544], [0.009, 13.622, 15.544], [-0.02, 1.705, 13.845], [1.778, -0.003, 13.847], [0.018, 5.112, 13.842], [1.756, 3.402, 13.848], [-0.013, 8.517, 13.843], [1.789, 6.808, 13.853], [0.001, 11.918, 13.846], [1.745, 10.214, 13.857], [1.794, 13.622, 13.854], [1.769, 1.703, 12.116], [3.539, 0.0, 12.116], [1.769, 5.108, 12.116], [0.0, 3.405, 12.116], [1.769, 8.513, 12.116], [0.0, 6.81, 12.116], [1.769, 11.918, 12.116], [0.0, 10.216, 12.116], [0.0, 13.621, 12.116], [0.0, 1.703, 10.382], [0.0, 15.323, 10.382], [0.0, 5.108, 10.382], [1.769, 3.405, 10.382], [0.0, 8.513, 10.382], [1.769, 6.81, 10.382], [0.0, 11.918, 10.382], [1.769, 10.216, 10.382], [1.769, 13.621, 10.382], [1.769, 1.703, 8.632], [0.0, 0.0, 8.632], [1.769, 5.108, 8.632], [0.0, 3.405, 8.632], [1.769, 8.513, 8.632], [0.0, 6.81, 8.632], [1.769, 11.918, 8.632], [0.0, 10.216, 8.632], [0.0, 13.621, 8.632], [0.0, 1.703, 6.963], [1.769, 0.0, 6.963], [0.0, 5.108, 6.963], [1.769, 3.405, 6.963], [0.0, 8.513, 6.963], [1.769, 6.81, 6.963], [0.0, 11.918, 6.963], [1.769, 10.216, 6.963], [1.769, 13.621, 6.963]]}}], "notes_on_the_results": {"notes": ["the sheet is chemically bound, by over 1 J/m², so mixed states may lie in its gap, and the barriers only say where the free sheet's edges would lie"]}, "run_times": ["starting structure from the learned potential PET-MAD, 2 runs (60 to 69 atoms): 42 to 66 s each on 16 vCPUs (AMD EPYC).", "r²SCAN+rVV10 relaxation in our DFT code, 2 runs (60 to 69 atoms): 569 to 964 s each on 60 vCPUs (AMD EPYC, Intel Xeon).", "r²SCAN+rVV10 single point in our DFT code, 2 runs (60 to 69 atoms): 691 to 1,136 s each on 60 vCPUs (AMD EPYC, Intel Xeon).", "r²SCAN+rVV10 single points on the whole and its two parts in our DFT code, 2 runs (60 to 69 atoms): 853 to 976 s each on 60 vCPUs (Intel Xeon)."]}